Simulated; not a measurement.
{"material": "I4/mcm Ir₃Si(001) on C2/c Ta₆S(10-1)", "family": "joints between two conductors", "design": {"substrate": "Ta6S", "film": "Ir3Si", "fit": 1}, "method": "One abrupt interface between two stoichiometric slabs in vacuum, at 0 K, with the film strained to the substrate. Indices are on the axes of each space group's standard setting. Each crystal was relaxed beforehand in r²SCAN+rVV10 in VASP. The learned potential PET-MAD ranked its faces and endings, and with D3 chose the arrangement, and but for magnetic metals and some other magnets set the film's thinning and inner displacements and each slab's far face, which DFT holds as they are. r²SCAN+rVV10 in our DFT code (PAW, 480 eV, dipole correction) relaxed up to 6 Å on each side of the interface, and the same atoms of each slab alone, for up to three pairs of endings. The values are those of the pair with the highest work of separation less the cost of its two cuts, which is the potential's less what the bare slabs gain in DFT.", "check_against_measurements": {"summary": "The works were compared with published values for 30 pairs. The 6 pairs of solid elements, whose values rest on estimated surface energies, were 0.27 J/m² off (root mean square), but the 24 of a metal on a carbide, nitride or boride, mostly measured as liquid drops and then raised by 28% (the median by which the solid metals' calculated surface energies exceed their liquids' measured surface tensions), were 1.3 J/m² too high on average, and their differences hardly beat predicting none (1.15 against 1.26 J/m²). The work functions of 41 faces, nearly all of elements, were 0.31 eV off, and 0.11 eV too low on average. Works between other compounds, and the distance, are unchecked. About a fifth of the library was added after this comparison: most of its magnets, ordered alloys and semimetals, every crystal of over 24 atoms, and those with Pr, Nd or a noble gas.", "properties": {"work of separation": {"bar": "missed, with an error in a change of 1.18 J/m², against a bar of 0.45 and 1.44 for predicting no change", "least_change_taken_as_resolved": "1.45 J/m²"}, "contact potential": {"bar": "missed, with an error in a change of 0.41 eV, against a bar of 0.30 and 0.82 for predicting no change", "least_change_taken_as_resolved": "0.45 eV"}}}, "warnings": ["Only those faces of Ta₆S that have small cells were tried, so it may have one of lower energy.", "Nothing tests how far the two crystals would react in time, or whether this interface could be grown. Other faces, endings or oxygen contents can give very different values."], "substrate": {"formula": "Ta6S", "space_group": "C2/c", "lattice_lengths_A": [14.161, 5.256, 14.791], "face": "(10-1)", "cells_in_the_ending": 1, "outer_planes_before_relaxing": "Ta₂, Ta₂ at 0.3 Å, Ta₂S₂ at 0.8 Å, Ta₂ at 1.2 Å", "on_the_relaxed_bare_face": "each element's outermost atom lies at a depth of 0.0 Å for Ta and 0.3 Å for S", "bare_work_function_eV": 3.89}, "film": {"formula": "Ir3Si", "space_group": "I4/mcm", "lattice_lengths_A": [5.228, 5.228, 7.962], "face": "(001)", "cells_in_the_ending": 1, "outer_planes_before_relaxing": "Ir₄, Ir₂Si₂ at 2.0 Å", "on_the_relaxed_bare_face": "each element's outermost atom lies at a depth of 0.0 Å for Ir and 2.0 Å for Si", "note": "The lattice lengths are the unstrained crystal's, and the bare levels the strained film's.", "bare_work_function_eV": 5.42}, "fit": "3 cells of Ir₃Si(001) on 1 of Ta₆S(10-1), with [100] along [010], in 78.3 Å² and 128 atoms; the film is strained by +0.5% and −5.0% in the plane and +1.9% along its normal", "values": {"work_of_separation_J_per_m2": 5.26, "shortest_distance_across_A": 2.28, "contact_potential_eV": 1.53}, "standard_errors": {}, "definitions": {"work_of_separation_J_per_m2": "The energy to part the interface into two relaxed slabs, with the film still strained.", "shortest_distance_across_A": "The shortest distance between an atom of the substrate and one of the film.", "contact_potential_eV": "The film's work function less the substrate's, on the bare faces that join."}, "search": ["the learned potential PET-MAD, with D3's dispersion, relaxed 32 placings of 2 pairs of endings, and has a work of separation of 5.21 J/m² for this one", "Ta₆S ends, before relaxing and in one cell of its face, in Ta₂, Ta₂ at 0.3 Å, Ta₂S₂ at 0.8 Å, Ta₂ at 1.2 Å", "Ir₃Si ends, before relaxing and in one cell of its face, in Ir₄, Ir₂Si₂ at 2.0 Å"], "other_endings": ["in the same DFT with Ir₃Si ending in Ir₂Si₂, Ir₄ at 2.0 Å, which ranks 1.12 J/m² behind: contact potential +1.03 eV and work of separation 4.12 J/m², with a bare work function of 4.92 eV for Ir₃Si and Ir–S nearest across (its joined cell's furthest atom, of Si, moved 0.62 Å)"], "bonding": "shortest distance across 2.28 Å (Ir–S, the film's atom first); contacts within 1.17 times their covalent radii and 0.7 Å of both atoms' shortest: Ir–S 5.1 per nm² at 2.28–2.80 Å, Ir–Ta 34.5 per nm² at 2.48–3.26 Å", "structure": {"cell_A": [[5.256, 0.0, 0.0], [0.0, 14.904, 0.0], [0.0, 0.0, 38.4]], "symbols": "Ta Ta Ta Ta S S Ta Ta Ta Ta Ta Ta Ta Ta Ta Ta Ta Ta Ta Ta Ta Ta S S Ta Ta Ta Ta Ta Ta Ta Ta S S Ta Ta Ta Ta Ta Ta Ta Ta Ta Ta Ta Ta Ta Ta Ta Ta S S Ta Ta Ta Ta Ir Ir Si Si Ir Ir Ir Ir Ir Ir Si Si Ir Ir Ir Ir Ir Ir Si Si Ir Ir Ir Ir Ir Ir Si Si Ir Ir Ir Ir Ir Ir Si Si Ir Ir Ir Ir Ir Ir Si Si Ir Ir Ir Ir Ir Ir Si Si Ir Ir Ir Ir Ir Ir Si Si Ir Ir Ir Ir Ir Ir Si Si Ir Ir Ir Ir", "substrate_atoms": 56, "positions_from_the_learned_potential_A": [[1.66, 7.24, 7.66], [0.97, 14.69, 7.66], [3.52, 1.13, 7.75], [4.37, 8.58, 7.75], [3.05, 3.67, 7.91], [4.84, 11.12, 7.91], [3.53, 13.2, 8.44], [4.35, 5.75, 8.44], [1.71, 9.88, 8.64], [0.92, 2.43, 8.64], [1.64, 5.15, 9.62], [0.99, 12.6, 9.62], [4.83, 0.28, 10.04], [3.06, 7.73, 10.03], [0.42, 7.77, 10.11], [2.21, 0.32, 10.11], [3.57, 2.88, 10.32], [4.32, 10.34, 10.32], [3.49, 12.94, 11.43], [4.39, 5.49, 11.43], [1.84, 9.84, 11.72], [0.79, 2.38, 11.72], [2.17, 4.42, 11.88], [0.46, 11.87, 11.88], [1.82, 6.82, 12.32], [0.81, 14.27, 12.32], [3.58, 0.75, 12.62], [4.31, 8.2, 12.62], [4.31, 10.74, 13.58], [3.58, 3.28, 13.58], [0.78, 4.64, 13.89], [1.85, 12.09, 13.89], [0.46, 7.04, 14.32], [2.16, 14.49, 14.33], [0.75, 1.63, 14.49], [1.87, 9.08, 14.49], [4.43, 13.44, 14.75], [3.45, 5.99, 14.76], [4.42, 8.65, 15.76], [3.46, 1.2, 15.76], [2.1, 3.7, 16.15], [0.52, 11.15, 16.14], [3.14, 11.18, 16.21], [4.74, 3.72, 16.22], [0.87, 6.28, 16.6], [1.76, 13.73, 16.59], [0.72, 1.39, 17.75], [1.9, 8.84, 17.73], [4.48, 13.22, 17.83], [3.4, 5.77, 17.84], [4.83, 7.82, 17.99], [3.05, 0.36, 17.99], [4.59, 10.25, 18.4], [3.29, 2.8, 18.41], [0.74, 4.23, 18.72], [1.88, 11.67, 18.72], [0.0, 5.67, 30.68], [2.65, 8.16, 30.68], [0.03, 8.15, 30.74], [2.63, 5.67, 30.74], [1.67, 6.61, 28.67], [3.62, 4.74, 28.66], [0.99, 4.13, 28.67], [4.3, 7.22, 28.66], [2.64, 8.15, 26.66], [0.02, 5.67, 26.66], [2.64, 5.67, 26.65], [0.02, 8.16, 26.65], [4.3, 4.16, 24.67], [0.93, 7.2, 24.57], [3.55, 6.63, 24.71], [1.66, 4.73, 24.63], [4.7, 6.02, 22.46], [2.64, 8.01, 22.46], [0.14, 8.25, 22.48], [2.36, 5.7, 22.56], [1.68, 6.74, 19.68], [3.52, 4.8, 20.27], [0.96, 4.42, 21.19], [4.26, 7.33, 20.15], [0.0, 0.7, 30.68], [2.65, 3.19, 30.68], [0.03, 3.18, 30.74], [2.63, 0.7, 30.74], [1.67, 1.64, 28.67], [3.62, 14.67, 28.66], [0.99, 14.06, 28.67], [4.3, 2.25, 28.66], [2.64, 3.19, 26.66], [0.02, 0.7, 26.66], [2.64, 0.7, 26.65], [0.02, 3.19, 26.65], [4.36, 14.08, 24.72], [1.02, 2.22, 24.61], [3.64, 1.63, 24.65], [1.73, 14.65, 24.56], [0.01, 0.57, 22.46], [2.77, 3.17, 22.63], [5.15, 3.1, 22.76], [2.53, 0.78, 22.47], [1.75, 1.82, 20.43], [3.65, 14.78, 20.13], [0.98, 14.19, 19.67], [4.49, 2.36, 20.57], [0.0, 10.64, 30.68], [2.65, 13.12, 30.68], [0.03, 13.12, 30.74], [2.63, 10.63, 30.74], [1.67, 11.58, 28.67], [3.62, 9.7, 28.66], [0.99, 9.09, 28.67], [4.3, 12.19, 28.66], [2.64, 13.12, 26.66], [0.02, 10.64, 26.66], [2.64, 10.64, 26.65], [0.02, 13.12, 26.65], [4.27, 9.08, 24.64], [1.0, 12.18, 24.63], [3.62, 11.62, 24.67], [1.64, 9.67, 24.61], [5.15, 10.62, 22.63], [3.24, 13.46, 22.45], [0.32, 13.17, 22.57], [2.76, 10.55, 22.77], [1.7, 11.87, 21.19], [3.42, 9.81, 20.58], [0.91, 9.28, 20.41], [4.41, 12.25, 20.26]], "relaxed_positions_A": [[1.66, 7.24, 7.66], [0.97, 14.69, 7.66], [3.52, 1.13, 7.75], [4.37, 8.58, 7.75], [3.05, 3.67, 7.91], [4.84, 11.12, 7.91], [3.53, 13.2, 8.44], [4.35, 5.75, 8.44], [1.71, 9.88, 8.64], [0.92, 2.43, 8.64], [1.64, 5.15, 9.62], [0.99, 12.6, 9.62], [4.83, 0.28, 10.04], [3.06, 7.73, 10.03], [0.42, 7.77, 10.11], [2.21, 0.32, 10.11], [3.57, 2.88, 10.32], [4.32, 10.34, 10.32], [3.49, 12.94, 11.43], [4.39, 5.49, 11.43], [1.84, 9.84, 11.72], [0.79, 2.38, 11.72], [2.17, 4.42, 11.88], [0.46, 11.87, 11.88], [1.82, 6.82, 12.32], [0.81, 14.27, 12.32], [3.58, 0.75, 12.62], [4.31, 8.2, 12.62], [4.31, 10.74, 13.58], [3.58, 3.28, 13.58], [0.78, 4.63, 13.9], [1.85, 12.08, 13.9], [0.45, 7.04, 14.33], [2.18, 14.49, 14.33], [0.78, 1.63, 14.51], [1.85, 9.08, 14.51], [4.42, 13.41, 14.75], [3.46, 5.96, 14.75], [4.38, 8.62, 15.82], [3.5, 1.17, 15.83], [2.11, 3.69, 16.16], [0.52, 11.14, 16.16], [3.15, 11.16, 16.24], [4.73, 3.71, 16.24], [0.87, 6.26, 16.6], [1.76, 13.71, 16.6], [0.74, 1.41, 17.74], [1.89, 8.85, 17.74], [4.48, 13.2, 17.87], [3.41, 5.75, 17.89], [4.87, 7.78, 18.06], [3.01, 0.33, 18.07], [4.61, 10.24, 18.47], [3.28, 2.79, 18.47], [0.73, 4.21, 18.78], [1.9, 11.65, 18.78], [0.0, 5.72, 30.78], [2.65, 8.21, 30.78], [0.02, 8.2, 30.84], [2.63, 5.72, 30.84], [1.66, 6.66, 28.77], [3.62, 4.78, 28.76], [0.99, 4.18, 28.76], [4.29, 7.27, 28.76], [2.64, 8.2, 26.76], [0.02, 5.72, 26.76], [2.64, 5.72, 26.75], [0.01, 8.21, 26.75], [4.29, 4.24, 24.76], [0.91, 7.28, 24.58], [3.55, 6.7, 24.81], [1.66, 4.81, 24.73], [4.62, 6.01, 22.5], [2.71, 8.13, 22.55], [0.07, 8.29, 22.52], [2.26, 5.84, 22.68], [1.65, 6.82, 19.72], [3.49, 4.87, 20.28], [1.0, 4.49, 21.23], [4.24, 7.43, 20.23], [0.0, 0.75, 30.78], [2.65, 3.24, 30.78], [0.02, 3.23, 30.84], [2.63, 0.75, 30.84], [1.66, 1.69, 28.77], [3.62, 14.72, 28.76], [0.99, 14.11, 28.76], [4.29, 2.3, 28.76], [2.64, 3.24, 26.76], [0.02, 0.75, 26.76], [2.64, 0.75, 26.75], [0.01, 3.24, 26.75], [4.36, 14.15, 24.81], [1.01, 2.31, 24.72], [3.63, 1.7, 24.75], [1.74, 14.73, 24.57], [-0.07, 0.69, 22.56], [2.77, 3.22, 22.7], [5.17, 3.22, 22.86], [2.6, 0.83, 22.52], [1.71, 1.86, 20.51], [3.68, 14.87, 20.21], [1.01, 14.26, 19.67], [4.49, 2.47, 20.64], [0.0, 10.69, 30.78], [2.65, 13.17, 30.78], [0.02, 13.17, 30.84], [2.63, 10.68, 30.84], [1.66, 11.63, 28.77], [3.62, 9.75, 28.76], [0.99, 9.14, 28.76], [4.29, 12.24, 28.76], [2.64, 13.17, 26.76], [0.02, 10.69, 26.76], [2.64, 10.69, 26.75], [0.01, 13.17, 26.75], [4.28, 9.15, 24.74], [1.0, 12.27, 24.73], [3.63, 11.69, 24.76], [1.65, 9.76, 24.72], [5.15, 10.68, 22.7], [3.32, 13.46, 22.49], [0.42, 13.31, 22.69], [2.74, 10.67, 22.86], [1.66, 11.94, 21.24], [3.43, 9.92, 20.65], [0.95, 9.33, 20.49], [4.44, 12.32, 20.27]], "largest_force_eV_per_A": 0.043}, "run_times": ["structure search with the learned potential PET-MAD and D3 (128 atoms): 295 s on 16 vCPUs (AMD EPYC).", "r²SCAN+rVV10 relaxation of a slab in our DFT code, 5 runs (56 to 128 atoms): 84 to 767 s each on 16 vCPUs (AMD EPYC).", "r²SCAN+rVV10 single point of a slab in our DFT code, 5 runs (56 to 128 atoms): 40 to 210 s each on 16 vCPUs (AMD EPYC, Intel Xeon)."]}